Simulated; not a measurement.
{"formula": "Cr2B", "space_group": "Fddd", "property": "core-level shift in X-ray photoemission", "of": {"line": "Cr 2p", "reference": "chromium, in space group 229"}, "method": {"name": "r²SCAN without spin–orbit coupling, with a core electron lifted to the Fermi level on one atom in a supercell of 96 atoms, and the valence electrons relaxed (ΔSCF). Our own script subtracts the reference crystal's result", "program": "VASP 6.6.1", "known_error": "Our only tests on magnets were ten lines of Fe, Co, Ni, NiO, Co₃Sn₂S₂, CuBi₂O₄ and VN (to which r²SCAN gives moments), of which divalent Cu's lay 1.5 eV below the measured one, and the others from 0.7 below to 0.4 above, while in ionic oxides without moments most lines were about 1 eV too high."}, "notes": ["The sites of Cr are numbered as the structure lists them, and a value without a site is the mean over its atoms.", "A positive shift is a higher binding energy than the reference's. The initial-state part is from the level's depth in the ground state, and the screening part is positive where the hole is screened less well than in the reference. Satellites, vibrations and surfaces are left out.", "The level's depth is from the crystal's own cell, and the screening part from two runs of the supercell with the same settings, with the hole and without. There the hole's atom is a species of its own, and the others may have softer PAW files.", "The reference was calculated at its measured structure.", "The remaining notes are on the crystal's structure and ground state.", "r²SCAN puts the magnetic metals Cr, Fe and Co too low in energy beside many of their compounds, so one that has been made can seem unstable, most of all where that element is among its competing phases.", "r²SCAN can give a metal moments that are too large, or that the real one lacks, and can choose the wrong order."], "caution": "The crystal's structure or ground state is in some doubt; see the notes after the results.", "structure": {"origin_choice": 2, "cell": {"a": 4.228, "b": 7.338, "c": 14.582}, "sites": [["Cr", "16f", 0.125, 0.2908, 0.125], ["Cr", "16g", 0.125, 0.125, 0.5412], ["B", "16g", 0.125, 0.125, 0.2505]], "relaxed_in": "r²SCAN", "starting_structure": "a calculated one from the Materials Project"}, "values": {"binding_energy_from_the_fermi_level_eV": 573.9, "binding_energy_shift_eV": -0.36, "initial_state_part_eV": -0.25, "screening_part_eV": -0.1, "binding_energy_from_the_fermi_level_by_site_eV": {"Cr1": 573.92, "Cr2": 573.89}, "binding_energy_shift_by_site_eV": {"Cr1": -0.34, "Cr2": -0.37}, "initial_state_part_by_site_eV": {"Cr1": -0.27, "Cr2": -0.24}, "screening_part_by_site_eV": {"Cr1": -0.07, "Cr2": -0.14}, "counted_from": "the Fermi level", "reference_counted_from": "the Fermi level"}, "ground_state": {"method": "r²SCAN", "program": "our DFT code", "energy_above_hull_meV_per_atom": 58, "magnetic_order": "antiferromagnetic"}, "notes_on_the_results": {"notes": ["The spins were started in the crystal's antiferromagnetic order. The reference, chromium, is calculated with no moments allowed, so any shift includes what the moments themselves do. The calculated moment on Cr, if it is real, would split the line into a multiplet. That is left out, since the level is averaged over both spins, so a spectrum's tallest peak may lie elsewhere. The hole changes its atom's valence moment from 1.1 to 2.2 μB at Cr1 and from 0.7 to 2.2 μB at Cr2. A real line then has satellites, and this is the energy of its best screened part.", "The remaining notes are on the crystal's structure and ground state.", "In its magnetic order, a distortion shifts atoms by up to 0.02 Å, which is averaged out in the structure that is given."]}, "run_times": {"this_property": ["VASP, r²SCAN ground state with its core levels, 2 runs: 15 s (1 atom, 26×26×26 k-mesh) and 73 min (12 atoms, 768 k-points, spin-polarised) on 16 vCPUs (Intel Xeon).", "VASP, r²SCAN ΔSCF core-level binding energy from a ground state and a core-hole run, 3 runs: from 8.5 min (32 atoms, 4×4×4 k-mesh) to 6.5 h (96 atoms, 45 k-points, spin-polarised) on 16 vCPUs (AMD EPYC), summing to 11 h.", "Together these used 188 vCPU-hours.", "Its runs, timed or not, include those on its reference."]}}